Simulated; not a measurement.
{"formula": "CaUAs2", "space_group": "R-3m", "property": "magnetic ground state among collinear orders", "method": {"name": "r²SCAN+rVV10", "program": "dft", "known_error": "On compounds of Ce, Yb and the actinides in our tests, it told rightly whether a magnet has a net moment or is an antiferromagnet in 29 of 41, and gave moments to 30 of 43 that have no magnetic order. Its competing phases and elements may have used any of our builds. Put on one zero, their energies agreed within 0.13 meV per atom in nine of ten, but about one magnetic run in fifty ended in another state."}, "notes": ["The moments are spins alone, and a site's is that within a sphere whose radius is about 0.4 of its atom's shortest bond.", "The values with spin–orbit coupling rest on a further run, with no atom moved and the spins started along c. All the others leave it out. A small change in an actinide's spin doesn't show that the coupling matters little.", "A partly filled 5f shell has several states in r²SCAN, and a calculation can end in one that is up to 0.1 eV per atom above the lowest, with another gap and another ranking of the magnetic orders.", "The moments on uranium are the spins alone, without the orbital moment, which opposes the spin and is usually as large or larger. The real moments on uranium, and their order, may be quite different, or they may vanish.", "The fillings of the 5f orbitals in these states weren't compared, so some of the difference between them may not be a coupling of the spins.", "The ground state's two gaps alone don't show whether spin–orbit coupling has inverted the bands."], "caution": "Some of these results are doubtful; see the notes after them.", "structure": {"cell": {"a": 4.181, "c": 20.506}, "sites": [["Ca", "3a", 0, 0, 0], ["U", "3b", 0, 0, 0.5], ["As", "6c", 0, 0, 0.2447]], "relaxed_in": "r²SCAN+rVV10", "starting_structure": "a calculated one from the Alexandria database"}, "values": {"magnetic_order": "antiferromagnetic", "kind_of_order_is_decided_in_this_method": true, "net_moment_μB_per_formula_unit": 0.0, "site_moments_μB": {"U": [2.13, -2.13]}, "with_spin_orbit": {"sizes_of_spin_moments_μB": {"U": 1.94}}, "without_it_on_the_same_k_points": {"sizes_of_spin_moments_μB": {"U": 2.13}}, "list_of_orders": [{"order": "the ground state's order (spins opposed in 2/3 of the U–U pairs at 4.13 Å, 1/3 at 7.16 Å and 1/3 at 7.33 Å)", "energy_meV_per_magnetic_atom": -17.5}, {"order": "spins opposed in 2/3 of the U–U pairs at 4.13 Å, 1/3 at 7.16 Å and half at 7.33 Å", "energy_meV_per_magnetic_atom": -16.3}, {"order": "spins opposed in 2/3 of the U–U pairs at 4.13 Å, 2/3 at 7.16 Å and 1/3 at 7.33 Å", "energy_meV_per_magnetic_atom": -7.1}, {"order": "spins opposed in 2/3 of the U–U pairs at 4.13 Å, 2/3 at 7.16 Å and 2/3 at 7.33 Å", "energy_meV_per_magnetic_atom": -4.8}, {"order": "parallel spins", "energy_meV_per_magnetic_atom": 0}]}, "ground_state": {"method": "r²SCAN+rVV10", "program": "dft", "energy_above_hull_meV_per_atom": 0}, "notes_on_the_results": {"notes": ["By their coarse meshes of k-points, the list's energies can be several meV off.", "Spins are opposed in 2/3 of the U–U pairs at 4.18 Å. The spins form (110) layers 2.1 Å apart, two up and two down.", "This is the lowest state found from seven collinear starts. The list's distances and energies, per U, are from rougher runs with fewer k-points, on the structure relaxed from parallel spins. With the two compared states relaxed and with the full k-points, this state lies 30 meV per U below parallel spins. The list leaves out further states, from +3.5 up.", "In its magnetic order, a distortion strains the crystal by up to 0.5%, which is averaged out in the structure that is given.", "In r²SCAN+rVV10, a gap as narrow as this crystal's is often half the real one, or less."]}}